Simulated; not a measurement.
{"formula": "K2Li2ZrSe4", "space_group": "C2/m", "property": "spin–orbit splittings at the band edges", "method": {"name": "r²SCAN with spin–orbit coupling", "program": "dft", "known_error": "In our tests on 11 semiconductors with no atom heavier than tellurium, r²SCAN's split-off energies were typically 5% under the measured ones (in Carrier and Wei, arXiv:cond-mat/0403409), while its gaps are usually too narrow, and its spin splittings have had only one test against measurement (Sakano et al., arXiv:1205.3005)."}, "notes": ["The bands, and so the gap, were made self-consistent with spin–orbit coupling, with no atom moved.", "The crystal has an inversion, which with time reversal keeps every level twofold, so no band's spins are split.", "The remaining notes are on the crystal's structure and ground state.", "The gap in r²SCAN is typically 20 to 30% too narrow, by our tests."], "caution": "Some of these results are doubtful; see the notes after them.", "structure": {"cell": {"a": 15.013, "b": 4.057, "c": 7.707, "beta": 110.25}, "sites": [["K", "4i", 0.1377, 0, 0.561], ["Li", "4i", 0.3192, 0, 0.0153], ["Zr", "2a", 0, 0, 0], ["Se", "4i", 0.1911, 0, 0.1746], ["Se", "4i", 0.4862, 0, 0.231]], "relaxed_in": "r²SCAN", "starting_structure": "a calculated one from the Alexandria database"}, "values": {"r²SCAN_gap_without_the_coupling_eV": 1.22, "r²SCAN_gap_with_the_coupling_eV": 1.14, "valence_top_at": "Γ", "conduction_bottom_at": "Γ", "valence_spin_splitting_meV": 0, "valence_spin_splitting_coefficient_α_eV_Å": 0, "conduction_spin_splitting_meV": 0, "conduction_spin_splitting_coefficient_α_eV_Å": 0}, "ground_state": {"method": "r²SCAN", "program": "dft", "energy_above_hull_meV_per_atom": 0, "magnetic_order": "none"}, "notes_on_the_results": {"notes": ["Without the coupling, the valence edge at Γ has three levels within 407 meV. With it, the second pair of levels there lies 196 meV lower than the first, and the third 567 meV lower. The closest fit to one threefold level has a split-off energy of 343 meV. That doesn't count as a value, since levels so far apart may be unrelated, and fit by chance.", "Without the coupling, the conduction edge isn't a threefold level that lies clear of the other bands, so it gets no split-off energy."]}, "run_times": {"this_property": ["r²SCAN+SOC single point with band energies (9 atoms, 48 k-points, with a search for the band edges over many further k-points): 26 s on 16 vCPUs (Intel Xeon)."]}}